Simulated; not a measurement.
{"formula": "SrSn5Br12", "space_group": "C2/m", "property": "orbital make-up of the electronic states", "method": {"name": "r²SCAN+rVV10, with Löwdin's projections of the states", "program": "our DFT code", "known_error": "In our tests on 61 crystals, our DFT code and VASP agreed within 0.05 eV on a centre and 1 point on a share nine times in ten, but another choice of orbitals often changes a share by 10 to 60% of itself, and typically moves a centre by 0.1 eV, or by 0.3 for an early metal's d and 0.7 for a metal's p."}, "notes": ["Our DFT code projects the states on free atoms' orbitals, made orthogonal by Löwdin's method, and our own script averages over energy, so counts and shares are approximate.", "A shell's centre is the mean energy of the middle 80% of its filled states, over all its element's atoms, and its marks are the means around their 10% and 90% points. Its count includes its share of the bonds, so a formally empty shell has one too.", "Energies are from the valence-band top, and states are counted down to −17 eV. A shell may have gaps between its marks, so its centre is a mean and needn't be a level. Weight in a distant band can pull a mark far out, and the centre too.", "The shares of the highest filled and the lowest empty state are means over any states that are degenerate with them. Those within 0.3 eV can differ, since a flatter band nearby can outweigh that state.", "The rest of the states lies in shells that aren't named, such as most elements' outer s, or in no orbital, as between the atoms. Most metals' empty p shells aren't projected on, so their neighbours' counts and shares take in part of that weight.", "The empty d shell of Sr is projected on for the shares, and not for the counts.", "The d shell of Sr is wide enough to take in part of the neighbours' states, so its weight in the filled states can be too high.", "These states are calculated without spin–orbit coupling, which would split Br 4p and Sn 5p.", "The remaining notes are on the crystal's structure and ground state.", "The gap of a halide in r²SCAN+rVV10 is typically 25 to 35% too narrow, by our tests."], "structure": {"cell": {"a": 7.553, "b": 13.082, "c": 12.722, "beta": 101.41}, "sites": [["Sr", "2a", 0, 0, 0], ["Sn", "2d", 0, 0.5, 0.5], ["Sn", "4g", 0, 0.3334, 0], ["Sn", "4h", 0, 0.1668, 0.5], ["Br", "4i", 0.1233, 0, 0.3681], ["Br", "4i", 0.2947, 0, 0.8686], ["Br", "8j", 0.1228, 0.333, 0.3693], ["Br", "8j", 0.213, 0.1693, 0.1312]], "relaxed_in": "r²SCAN+rVV10", "starting_structure": "a calculated one from the Alexandria database"}, "values": {"filled_shells": {"Sn 5s": {"electrons_per_atom": 2.0, "centre_eV": -4.93, "lower_mark_eV": -6.9, "upper_mark_eV": -0.2}, "Sn 5p": {"electrons_per_atom": 1.4, "centre_eV": null, "lower_mark_eV": null, "upper_mark_eV": -2.4}, "Br 4p": {"electrons_per_atom": 5.4, "centre_eV": -2.33, "lower_mark_eV": -4.0, "upper_mark_eV": -0.9}}, "shares_within_0.3_eV_of_the_valence_band_top_percent": {"Br 4p": 69, "Sn 5s": 28, "Sr 4d": 1, "the rest": 1}, "shares_within_0.3_eV_of_the_conduction_band_bottom_percent": {"Sn 5p": 83, "Br 4p": 5, "the rest": 12}, "shares_of_the_highest_filled_state_percent": {"Br 4p": 71, "Sn 5s": 28, "Sn 5p": 1, "the rest": 1}, "shares_of_the_lowest_empty_state_percent": {"Sn 5p": 85, "Br 4p": 2, "the rest": 13}}, "ground_state": {"method": "r²SCAN+rVV10", "program": "our DFT code", "energy_above_hull_meV_per_atom": 53, "magnetic_order": "none"}, "notes_on_the_results": {"notes": ["Part of Sn 5p lies far down, among the s bands, which pull its lower mark down to −14.0 eV, and can pull its centre too, which comes out at −4.18 eV, so neither is given as a value."]}, "run_times": {"this_property": ["Our DFT code, r²SCAN+rVV10 single point with density of states, 2 runs (18 atoms, 48 k-points, 405-point k-mesh for the density of states): 55 to 67 s each on 16 vCPUs.", "Of these, the runs added for the analysis of the shells (methods run: r²SCAN+rVV10) used 18 vCPU-minutes.", "Of these, the runs added for the analysis of the band edges (methods run: r²SCAN+rVV10) used 15 vCPU-minutes.", "A calculation may also rest on runs that weren't added for it."]}}